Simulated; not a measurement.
{"formula": "Mn4GaAl5", "space_group": "C2/m", "property": "magnetic moments under pressure", "method": {"name": "r²SCAN, from cells of slightly less and more volume with the shape and atoms relaxed, at 0 K", "program": "dft", "known_error": "In our tests of r²SCAN on three strongly magnetic metals, the net moment's fall with pressure was within 12% of the measured one in two of them, but three times too small in YFe₂, and in 29 crystals whose d ln m/d ln V was 1 or more, another meta-GGA found no magnetic order in half, and typically differed by a factor of two in the rest."}, "notes": ["r²SCAN can give V, Cr or Mn moments that are too large, or that the real metal lacks, and may then make it far too soft. In one test, on ten metals in which a third or more of the atoms were of those elements and had at least 1 μB, three bulk moduli were 24 to 43% below the measured ones, and the rest within 18%.", "The remaining notes are on the crystal's structure and ground state.", "r²SCAN can give a metal moments that are too large, or that the real one lacks, and can choose the wrong order.", "r²SCAN's large moments on Mn made several metals' volumes over 5% too large in our tests."], "structure": {"cell": {"a": 13.58, "b": 4.027, "c": 6.226, "beta": 117.3}, "sites": [["Mn", "4i", 0.1741, 0, 0.9243], ["Mn", "4i", 0.4837, 0, 0.2291], ["Ga", "2a", 0, 0, 0], ["Al", "2c", 0, 0, 0.5], ["Al", "4i", 0.3274, 0, 0.7882], ["Al", "4i", 0.3317, 0, 0.3653]], "relaxed_in": "r²SCAN", "starting_structure": "a calculated one from the Alexandria database"}, "values": {"log_moment_slope_with_log_volume": 1.17, "hydrostatic_bulk_modulus_GPa": 90.5}, "ground_state": {"method": "r²SCAN", "program": "dft", "energy_above_hull_meV_per_atom": 67, "magnetic_order": "ferromagnetic"}, "notes_on_the_results": {"notes": ["With 2% less and more volume (steps of 0.02 in ln V), and the shape and atoms relaxed, in the same magnetic order, the pressure changes by +1.88 and −1.74 GPa, which is a bulk modulus of 90.5 GPa. Each 1% of volume changes a by 0.33%, b by 0.39% and c by 0.26%, and the angles too.", "The integral of the spin density's size, which is 1.39 μB per atom, changes by −2.38% when squeezed and by +2.28% when stretched, so d ln m/d ln V is 1.17. The net moment changes by −0.255 and +0.244 μB per formula unit."]}, "run_times": {"this_property": ["r²SCAN relaxation in a fixed cell, 9 runs (10 atoms, 576 k-points, spin-polarised): from 26 s (2 steps) to 89 s (3 steps) on 16 vCPUs, summing to 6.7 min."]}}